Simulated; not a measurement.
{"subject": "Diffusion of In along the Σ9 (114)[1-10] symmetric tilt boundary of Mo (bcc)", "series": ["Solutes and the host's own atoms diffusing along the Σ9 (114)[1-10] symmetric tilt boundary of Mo (bcc), in which the moving element changes", "Diffusion of In along grain boundaries of Mo (bcc), in which the boundary changes", "Diffusion of In along the Σ9 (114)[1-10] symmetric tilt boundary of metals, in which the host changes"], "method": "Plane-wave PAW r²SCAN, at a cutoff of 450 eV, with no spin–orbit coupling, zero-point energy, tunnelling or entropy. The periodic cell has 144 sites and one defect, 8.9 Å from its images. Its size is fixed, as are the atoms at its second boundary, 13.6 Å away. The perfect crystal's cell has 128 sites, and meshes that are about as dense. A learned potential proposed the defect's forms and the hops between them, some of several atoms at once, within about 4.5 Å of the boundary. An optimiser of ours then relaxed on r²SCAN's forces the forms that might be lowest, and the forms and saddles of the lowest routes, aiming at 0.03 eV/Å, on 5 k-points and with a Gaussian smearing of 0.25 eV. Those runs had no spin. It passed by those of the host's hops that the potential, corrected by the case's DFT results, put about 0.3 eV or more under their route's top. Hops in which atoms pass from site to site in a ring round the cell were left out. Each relaxed hop was traced from end to end, in steps that move no atom by more than about 1 Å, so a short one may have no points but its ends and its top. No frequencies were calculated. Each energy is a single point on 24 k-points, with a search for lower electronic states, extrapolated from a smearing of 0.15 eV. There the program solves a few k-points and interpolates to the rest, and the search's trials take a coarser mesh. The other methods are such single points on r²SCAN's deciding structures, on 24 k-points, scaled to their own volume of Mo: PBEsol (300 eV, lengths × 0.9932) and RPBE (300 eV, lengths × 1.008). Lengths, charges and moments are r²SCAN's. A route is a chain of hops that carries In on without end, at least partly along the named direction, and its migration barrier is its highest point over that defect's lowest form. A guest and its vacancy or extra atom travel together, within about half the cell's width, so routes on which they part are left out. Each activation energy counts from the lowest state in its own cell, so where the boundary binds the mover it can have a higher one than the crystal and still carry more. An activation energy adds the cost of forming that defect from the lowest state of In in the same cell, with the host's atoms taken from or given to the perfect crystal.", "known_errors": "In random cases without a gap, a second search, twice as hard and on another potential, changed the easiest direction's value by 0.03 eV on average (2% of the mean value), and by over 0.1 eV in 4 of 32, and the other direction's by 0.02 eV on average (1% of the mean value), and by over 0.1 eV in 3 of 32. In tests, mostly of metals' grain boundaries, a new search in a cell of about twice the area changed the easiest direction's value by 0.15 eV on average (8% of the mean value), and by over 0.1 eV in 7 of 12, and the other direction's by 0.13 eV on average (6% of the mean value), and by over 0.1 eV in 3 of 11. One ordered boundary or interface at 0 K isn't a real one, which is more disordered and has many routes.", "lab_check": "This sort missed its lab check, of activation energies in metals. Differences between guests in one metal were off by 0.41 eV, or 148% of their measured size. Differences between metals' self-diffusion were off by 0.50 eV, or 54% of their measured size. Most guests' measurements are of the triple product, which includes segregation, and were compared with the route's top over the guest in the perfect crystal. The median of three of our higher-energy boundaries stood for a polycrystal. Each was taken in its easiest direction, though a real polycrystal needs the harder ones too.", "clean_boundary": {"method": "r²SCAN", "crystal": "bcc", "sigma": 9, "disorientation_deg": 38.94, "energy_J_m2": 2.092, "excess_volume_A": 0.28, "work_of_separation_J_m2": 4.62, "roomiest_hole_radius_A": 2.16, "roomiest_hole_radius_in_the_bulk_A": 1.76, "repeat_in_coincidence_cells": 1, "found_by": "A search of 4,079 trials on interatomic potentials, ranked by the learned PET-MAD, varied the grains' slide, the boundary's number of atoms and its repeat, at the crystal's composition. r²SCAN relaxed the lowest candidates, and this is the lowest of those that ended soundly, or the simplest that ties with it."}, "doubts": ["Some of these results are doubtful; see the notes after them."], "in_the_perfect_crystal": [{"defect": "In on a site", "searched": {"PET-MAD": {"starts": 5, "forms": 1}, "r²SCAN": {"forms": 1}}, "forms": [{"form": "A", "In": {"neighbours_A": {"Mo": [2.8, 2.8, 2.81, 2.81, 2.81, 2.81, 2.81, 2.81, 3.13, 3.13, 3.13, 3.13, 3.13, 3.13]}, "next_atom_beyond_those_A": 4.47, "Voronoi_volume_A3": 16.6, "from_the_nearest_Mo_site_A": 0.0, "Bader_charge_e": -0.07}, "over_the_lowest_form_eV": {"r²SCAN": 0.0}}], "lowest_form_over_the_lowest_state_of_In_here_eV": {"r²SCAN": 0.0, "PBEsol": 0.0, "RPBE": 0.0}}, {"defect": "In in place of Mo, with one Mo vacancy", "searched": {"PET-MAD": {"starts": 25, "forms": 6, "paths": 13}, "r²SCAN": {"forms": 2, "paths": 2}}, "forms": [{"form": "A", "In": {"neighbours_A": {"Mo": [2.76, 2.76, 2.76, 2.87, 2.87, 2.87, 2.99, 3.0, 3.0, 3.02, 3.29, 3.29, 3.29]}, "next_atom_beyond_those_A": 4.21, "Voronoi_volume_A3": 18.7, "from_the_nearest_Mo_site_A": 0.28, "Bader_charge_e": -0.05}, "emptiest_Mo_site_before_it_was_emptied": {"neighbours_A": {"Mo": [2.73, 2.73, 2.73, 2.73, 2.73, 2.73, 2.73, 2.73, 3.15, 3.15, 3.15, 3.15, 3.15, 3.15]}, "next_atom_beyond_those_A": 4.46, "Voronoi_volume_A3": 15.6}, "nearest_atom_to_that_site_now_A": 2.45, "In_to_that_A": 2.45, "over_the_lowest_form_eV": {"r²SCAN": 0.0}}, {"form": "B", "In": {"neighbours_A": {"Mo": [2.8, 2.81, 2.81, 2.81, 2.81, 2.81, 2.82, 2.82, 3.12, 3.12, 3.12, 3.12, 3.15, 3.15]}, "next_atom_beyond_those_A": 4.45, "Voronoi_volume_A3": 16.6, "from_the_nearest_Mo_site_A": 0.02, "Bader_charge_e": -0.06}, "emptiest_Mo_site_before_it_was_emptied": {"neighbours_A": {"Mo": [2.73, 2.73, 2.73, 2.73, 2.73, 2.73, 2.73, 2.73, 3.15, 3.15, 3.15, 3.15, 3.15, 3.15]}, "next_atom_beyond_those_A": 4.46, "Voronoi_volume_A3": 15.6}, "nearest_atom_to_that_site_now_A": 2.68, "In_to_that_A": 4.44, "over_the_lowest_form_eV": {"r²SCAN": 0.57}}], "lowest_form_over_the_lowest_state_of_In_here_eV": {"r²SCAN": 2.49, "PBEsol": 2.42, "RPBE": 2.2}, "main_hops": [{"hop": 1, "between_forms": ["A", "A"], "atoms_that_move_A": [["In", 2.17]], "In_at_the_top": {"neighbours_A": {"Mo": [2.73, 2.73, 2.73, 2.73, 2.73, 2.73]}, "next_atom_beyond_those_A": 3.4, "Voronoi_volume_A3": 20.2, "Bader_charge_e": 0.03}, "top_over_its_two_ends_eV": {"r²SCAN": [0.55, 0.55]}, "top_over_the_lowest_form_eV": {"r²SCAN": 0.55}}, {"hop": 2, "between_forms": ["A", "B"], "atoms_that_move_A": [["Mo", 2.67]], "Mo_at_the_top": {"neighbours_A": {"Mo": [2.64, 2.66, 2.66, 2.7, 2.7, 2.76, 3.2, 3.2], "In": [3.07]}, "next_atom_beyond_those_A": 3.59, "Voronoi_volume_A3": 19.1, "Bader_charge_e": 0.11}, "top_over_its_two_ends_eV": {"r²SCAN": [1.62, 1.05]}, "top_over_the_lowest_form_eV": {"r²SCAN": 1.62}}], "lowest_route_in_any_direction": {"hops_in_a_repeat": 7, "repeat_A": 2.74, "highest_hop": 2, "migration_barrier_eV": {"r²SCAN": 1.62, "PBEsol": 1.52, "RPBE": 1.46}}}, {"defect": "In as an interstitial, or on a site beside an interstitial Mo atom", "not_calculated": "The learned potential put this defect's forms, and any routes that it found, over 1 eV above another's."}], "at_the_boundary": [{"defect": "In on a site", "searched": {"PET-MAD": {"starts": 28, "forms": 12}, "r²SCAN": {"forms": 1}}, "forms": [{"form": "A", "In": {"height_A": 0.08, "neighbours_A": {"Mo": [2.83, 2.99, 3.04, 3.08, 3.08, 3.1, 3.1, 3.1, 3.11, 3.13, 3.19, 3.3, 3.31, 3.35, 3.35, 3.63, 3.65]}, "next_atom_beyond_those_A": 4.46, "Voronoi_volume_A3": 20.3, "from_the_nearest_Mo_site_A": 0.22, "Bader_charge_e": 0.14}, "over_the_lowest_form_eV": {"r²SCAN": 0.0}}], "lowest_form_over_the_lowest_state_of_In_here_eV": {"r²SCAN": 0.0, "PBEsol": 0.0, "RPBE": 0.0}}, {"defect": "In in place of Mo, with one Mo vacancy", "searched": {"PET-MAD": {"starts": 284, "forms": 272, "paths": 530}, "r²SCAN": {"forms": 26, "paths": 18, "further_tops_looked_at": 24}}, "forms": [{"form": "A", "In": {"height_A": 0.1, "neighbours_A": {"Mo": [3.01, 3.06, 3.08, 3.08, 3.13, 3.13, 3.16, 3.16, 3.16, 3.19, 3.19, 3.2, 3.2, 3.25, 3.69, 3.72]}, "next_atom_beyond_those_A": 4.23, "Voronoi_volume_A3": 21.5, "from_the_nearest_Mo_site_A": 0.3, "Bader_charge_e": 0.11}, "emptiest_Mo_site_before_it_was_emptied": {"height_A": 0.08, "neighbours_A": {"Mo": [2.55, 2.6, 2.64, 2.67, 2.67, 2.67, 2.67, 2.96, 2.97, 3.07, 3.07]}, "next_atom_beyond_those_A": 4.21, "Voronoi_volume_A3": 15.1}, "nearest_atom_to_that_site_now_A": 2.21, "In_to_that_A": 2.4, "over_the_lowest_form_eV": {"r²SCAN": 0.0}}, {"form": "B", "In": {"height_A": 1.51, "neighbours_A": {"Mo": [2.85, 2.88, 2.96, 2.96, 3.0, 3.0, 3.03, 3.03, 3.23, 3.26, 3.35, 3.35]}, "next_atom_beyond_those_A": 3.62, "Voronoi_volume_A3": 20.8, "from_the_nearest_Mo_site_A": 0.62, "Bader_charge_e": -0.01}, "emptiest_Mo_site_before_it_was_emptied": {"height_A": 0.08, "neighbours_A": {"Mo": [2.55, 2.6, 2.64, 2.67, 2.67, 2.67, 2.67, 2.96, 2.97, 3.07, 3.07]}, "next_atom_beyond_those_A": 4.21, "Voronoi_volume_A3": 15.1}, "nearest_atom_to_that_site_now_A": 2.02, "In_to_that_A": 2.02, "over_the_lowest_form_eV": {"r²SCAN": 0.5}}, {"form": "C", "In": {"height_A": 0.08, "neighbours_A": {"Mo": [2.65, 2.68, 2.72, 2.72, 2.73, 2.74, 2.82, 2.9, 2.91, 3.04, 3.13]}, "next_atom_beyond_those_A": 4.21, "Voronoi_volume_A3": 16.1, "from_the_nearest_Mo_site_A": 0.04, "Bader_charge_e": -0.37}, "emptiest_Mo_site_before_it_was_emptied": {"height_A": 0.08, "neighbours_A": {"Mo": [2.55, 2.6, 2.64, 2.67, 2.67, 2.67, 2.67, 2.96, 2.97, 3.07, 3.07]}, "next_atom_beyond_those_A": 4.21, "Voronoi_volume_A3": 15.1}, "nearest_atom_to_that_site_now_A": 2.19, "In_to_that_A": 5.19, "over_the_lowest_form_eV": {"r²SCAN": 1.66}}, {"form": "D", "In": {"height_A": 1.93, "neighbours_A": {"Mo": [2.66, 2.71, 2.8, 2.82, 2.82, 2.93, 3.04, 3.05, 3.1, 3.17, 3.21, 3.33]}, "next_atom_beyond_those_A": 3.77, "Voronoi_volume_A3": 18.3, "from_the_nearest_Mo_site_A": 0.28, "Bader_charge_e": -0.14}, "emptiest_Mo_site_before_it_was_emptied": {"height_A": 3.56, "neighbours_A": {"Mo": [2.63, 2.69, 2.73, 2.73, 2.73, 2.73, 2.75, 2.77, 3.14, 3.14, 3.15, 3.16, 3.16, 3.41]}, "next_atom_beyond_those_A": 4.27, "Voronoi_volume_A3": 15.7}, "nearest_atom_to_that_site_now_A": 1.44, "In_to_that_A": 2.98, "host_atoms_well_off_their_sites": 2, "over_the_lowest_form_eV": {"r²SCAN": 1.69}}, {"form": "E", "In": {"height_A": 1.45, "neighbours_A": {"Mo": [2.72, 2.74, 2.74, 2.74, 2.74, 2.76, 2.83, 2.97, 3.08, 3.18, 3.18, 3.41, 3.41]}, "next_atom_beyond_those_A": 4.04, "Voronoi_volume_A3": 17.1, "from_the_nearest_Mo_site_A": 0.12, "Bader_charge_e": -0.18}, "emptiest_Mo_site_before_it_was_emptied": {"height_A": 0.08, "neighbours_A": {"Mo": [2.55, 2.6, 2.64, 2.67, 2.67, 2.67, 2.67, 2.96, 2.97, 3.07, 3.07]}, "next_atom_beyond_those_A": 4.21, "Voronoi_volume_A3": 15.1}, "nearest_atom_to_that_site_now_A": 2.13, "In_to_that_A": 4.33, "over_the_lowest_form_eV": {"r²SCAN": 1.81}}, {"form": "F", "In": {"height_A": 3.32, "neighbours_A": {"Mo": [2.73, 2.76, 2.79, 2.86, 2.89, 2.94, 3.0, 3.02, 3.05, 3.29, 3.32, 3.33, 3.35]}, "next_atom_beyond_those_A": 3.64, "Voronoi_volume_A3": 18.8, "from_the_nearest_Mo_site_A": 0.33, "Bader_charge_e": -0.05}, "emptiest_Mo_site_before_it_was_emptied": {"height_A": 2.09, "neighbours_A": {"Mo": [2.6, 2.64, 2.72, 2.73, 2.73, 2.8, 2.89, 2.89, 3.12, 3.12, 3.16, 3.17, 3.17]}, "next_atom_beyond_those_A": 4.03, "Voronoi_volume_A3": 16.2}, "nearest_atom_to_that_site_now_A": 1.62, "In_to_that_A": 2.43, "host_atoms_well_off_their_sites": 1, "over_the_lowest_form_eV": {"r²SCAN": 1.84}}, {"form": "G", "In": {"height_A": 1.49, "neighbours_A": {"Mo": [2.68, 2.7, 2.71, 2.75, 2.76, 2.77, 2.81, 2.95, 3.02, 3.05, 3.19]}, "next_atom_beyond_those_A": 3.54, "Voronoi_volume_A3": 16.9, "from_the_nearest_Mo_site_A": 0.12, "Bader_charge_e": -0.26}, "emptiest_Mo_site_before_it_was_emptied": {"height_A": 1.47, "neighbours_A": {"Mo": [2.63, 2.64, 2.67, 2.67, 2.68, 2.68, 2.73, 2.85, 3.07, 3.17, 3.17, 3.29, 3.29]}, "next_atom_beyond_those_A": 4.32, "Voronoi_volume_A3": 15.7}, "nearest_atom_to_that_site_now_A": 2.37, "In_to_that_A": 5.11, "over_the_lowest_form_eV": {"r²SCAN": 2.07}}], "lowest_form_over_the_lowest_state_of_In_here_eV": {"r²SCAN": 1.24, "PBEsol": 1.23, "RPBE": 1.16}, "main_hops": [{"hop": 1, "between_forms": ["F", "D"], "atoms_that_move_A": [["In", 2.69], ["Mo", 1.61], ["Mo", 1.3], ["Mo", 1.12]], "In_at_the_top": {"height_A": 2.07, "neighbours_A": {"Mo": [2.71, 2.75, 2.78, 2.88, 2.9, 2.91, 3.0, 3.14, 3.17, 3.19, 3.27, 3.31]}, "next_atom_beyond_those_A": 3.93, "Voronoi_volume_A3": 19.4, "Bader_charge_e": -0.15}, "top_over_its_two_ends_eV": {"r²SCAN": [0.48, 0.63]}, "top_over_the_lowest_form_eV": {"r²SCAN": 2.32}}, {"hop": 2, "between_forms": ["one that isn't listed", "one that isn't listed"], "atoms_that_move_A": [["Mo", 2.29]], "Mo_at_the_top": {"height_A": 0.83, "neighbours_A": {"Mo": [2.39, 2.48, 2.62, 2.68, 2.9, 2.93], "In": [3.03]}, "next_atom_beyond_those_A": 3.23, "Voronoi_volume_A3": 17.6, "Bader_charge_e": -0.1}, "top_over_the_lowest_form_eV": {"r²SCAN": 2.34}}, {"hop": 3, "between_forms": ["C", "one that isn't listed"], "atoms_that_move_A": [["Mo", 2.4], ["Mo", 1.35]], "Mo_at_the_top": {"height_A": 0.63, "neighbours_A": {"Mo": [2.4, 2.47, 2.6, 2.68, 2.88, 2.98]}, "next_atom_beyond_those_A": 3.17, "Voronoi_volume_A3": 17.9, "Bader_charge_e": -0.08}, "top_over_the_lowest_form_eV": {"r²SCAN": 2.72}}, {"hop": 4, "between_forms": ["one that isn't listed", "G"], "atoms_that_move_A": [["Mo", 2.32]], "Mo_at_the_top": {"height_A": 0.81, "neighbours_A": {"Mo": [2.41, 2.5, 2.58, 2.67, 2.83, 3.06]}, "next_atom_beyond_those_A": 3.17, "Voronoi_volume_A3": 18.0, "Bader_charge_e": -0.07}, "top_over_the_lowest_form_eV": {"r²SCAN": 2.78}}, {"hop": 5, "between_forms": ["B", "C"], "atoms_that_move_A": [["Mo", 2.67], ["Mo", 2.58], ["In", 2.05]], "In_at_the_top": {"height_A": 0.17, "neighbours_A": {"Mo": [2.63, 2.69, 2.7, 2.71, 2.76, 2.78, 2.8, 2.86, 2.97, 3.0, 3.01]}, "next_atom_beyond_those_A": 4.17, "Voronoi_volume_A3": 16.0, "Bader_charge_e": -0.36}, "top_over_its_two_ends_eV": {"r²SCAN": [2.29, 1.13]}, "top_over_the_lowest_form_eV": {"r²SCAN": 2.79}}, {"hop": 6, "between_forms": ["G", "E"], "atoms_that_move_A": [["Mo", 2.43]], "Mo_at_the_top": {"height_A": 0.82, "neighbours_A": {"Mo": [2.43, 2.47, 2.52, 2.72, 2.85, 3.04]}, "next_atom_beyond_those_A": 3.13, "Voronoi_volume_A3": 17.6, "Bader_charge_e": -0.09}, "top_over_its_two_ends_eV": {"r²SCAN": [0.74, 1.0]}, "top_over_the_lowest_form_eV": {"r²SCAN": 2.81}}], "lowest_route_along_[1-10]": {"hops_in_a_repeat": 10, "repeat_A": {"[1-10]": 4.46, "[22-1]": 0.0}, "highest_hop": 2, "migration_barrier_eV": {"r²SCAN": 2.34, "PBEsol": 2.25, "RPBE": 2.23}}, "lowest_route_along_[22-1]": {"hops_in_a_repeat": 18, "repeat_A": {"[1-10]": 2.23, "[22-1]": 4.73}, "highest_hop": 6, "migration_barrier_eV": {"r²SCAN": 2.81, "PBEsol": 2.7, "RPBE": 2.74}}}, {"defect": "In as an interstitial, or on a site beside an interstitial Mo atom", "searched": {"PET-MAD": {"starts": 196, "forms": 129, "paths": 1435}, "r²SCAN": {"forms": 25, "paths": 23, "further_tops_looked_at": 51}}, "forms": [{"form": "A", "In": {"height_A": 0.09, "neighbours_A": {"Mo": [2.88, 3.07, 3.12, 3.12, 3.13, 3.14, 3.15, 3.15, 3.15, 3.21, 3.23, 3.27, 3.27, 3.36, 3.36, 3.37, 3.37, 3.74, 3.75]}, "next_atom_beyond_those_A": 4.72, "Voronoi_volume_A3": 20.6, "from_the_nearest_Mo_site_A": 0.21, "Bader_charge_e": 0.26}, "Mo_atom_farthest_off_a_site": {"height_A": 0.07, "neighbours_A": {"Mo": [2.38, 2.57, 2.57, 2.59, 2.72, 2.75, 2.77]}, "next_atom_beyond_those_A": 3.26, "Voronoi_volume_A3": 16.0, "from_the_nearest_Mo_site_A": 1.22}, "In_to_that_A": 3.27, "host_atoms_well_off_their_sites": 2, "over_the_lowest_form_eV": {"r²SCAN": 0.0}}, {"form": "B", "In": {"height_A": 0.09, "neighbours_A": {"Mo": [2.88, 3.09, 3.09, 3.12, 3.12, 3.14, 3.14, 3.15, 3.15, 3.21, 3.24, 3.27, 3.27, 3.35, 3.35, 3.39, 3.39, 3.74, 3.74]}, "next_atom_beyond_those_A": 4.73, "Voronoi_volume_A3": 20.6, "from_the_nearest_Mo_site_A": 0.22, "Bader_charge_e": 0.26}, "Mo_atom_farthest_off_a_site": {"height_A": 0.13, "neighbours_A": {"Mo": [2.38, 2.55, 2.56, 2.61, 2.74, 2.74, 2.77]}, "next_atom_beyond_those_A": 3.27, "Voronoi_volume_A3": 16.0, "from_the_nearest_Mo_site_A": 1.21}, "In_to_that_A": 3.27, "host_atoms_well_off_their_sites": 2, "over_the_lowest_form_eV": {"r²SCAN": 0.03}}, {"form": "C", "In": {"height_A": 0.12, "neighbours_A": {"Mo": [2.82, 2.82, 2.9, 2.91, 2.92, 2.99, 3.09, 3.13, 3.14, 3.16, 3.22, 3.28, 3.3, 3.47]}, "next_atom_beyond_those_A": 3.64, "Voronoi_volume_A3": 19.4, "from_the_nearest_Mo_site_A": 0.32, "Bader_charge_e": 0.09}, "Mo_atom_farthest_off_a_site": {"height_A": 1.18, "neighbours_A": {"Mo": [2.47, 2.48, 2.54, 2.61, 2.64, 2.68, 2.69]}, "next_atom_beyond_those_A": 2.99, "Voronoi_volume_A3": 15.0, "from_the_nearest_Mo_site_A": 1.36}, "In_to_that_A": 4.42, "host_atoms_well_off_their_sites": 2, "over_the_lowest_form_eV": {"r²SCAN": 0.27}}, {"form": "D", "In": {"height_A": 0.4, "neighbours_A": {"Mo": [2.54, 2.61, 2.69, 2.79, 2.87, 2.93, 2.94, 2.94, 2.94, 3.18, 3.18]}, "next_atom_beyond_those_A": 3.79, "Voronoi_volume_A3": 17.1, "from_the_nearest_Mo_site_A": 1.5, "Bader_charge_e": -0.33}, "host_atoms_well_off_their_sites": 1, "over_the_lowest_form_eV": {"r²SCAN": 1.15}}, {"form": "E", "In": {"height_A": 1.02, "neighbours_A": {"Mo": [2.44, 2.6, 2.66, 2.66, 2.71, 2.72, 2.99, 3.1, 3.1, 3.13, 3.13]}, "next_atom_beyond_those_A": 3.46, "Voronoi_volume_A3": 16.3, "from_the_nearest_Mo_site_A": 1.34, "Bader_charge_e": -0.18}, "host_atoms_well_off_their_sites": 1, "over_the_lowest_form_eV": {"r²SCAN": 2.07}}], "lowest_form_over_the_lowest_state_of_In_here_eV": {"r²SCAN": 1.65, "PBEsol": 1.55, "RPBE": 1.44}, "main_hops": [{"hop": 1, "between_forms": ["C", "D"], "atoms_that_move_A": [["In", 2.18], ["Mo", 2.11], ["Mo", 1.34], ["Mo", 1.32]], "In_at_the_top": {"height_A": 0.11, "neighbours_A": {"Mo": [2.55, 2.6, 2.65, 2.66, 2.66, 2.68, 2.79, 3.07, 3.2]}, "next_atom_beyond_those_A": 3.54, "Voronoi_volume_A3": 16.7, "Bader_charge_e": -0.33}, "top_over_its_two_ends_eV": {"r²SCAN": [1.26, 0.39]}, "top_over_the_lowest_form_eV": {"r²SCAN": 1.54}}, {"hop": 2, "between_forms": ["D", "E"], "atoms_that_move_A": [["In", 2.51], ["Mo", 1.38], ["Mo", 1.34]], "In_at_the_top": {"height_A": 0.92, "neighbours_A": {"Mo": [2.44, 2.54, 2.62, 2.79, 2.81, 2.87, 2.89, 2.9, 2.91]}, "next_atom_beyond_those_A": 3.38, "Voronoi_volume_A3": 16.6, "Bader_charge_e": -0.14}, "top_over_its_two_ends_eV": {"r²SCAN": [1.14, 0.22]}, "top_over_the_lowest_form_eV": {"r²SCAN": 2.29}}], "lowest_route_along_[1-10]": {"hops_in_a_repeat": 6, "repeat_A": {"[1-10]": 4.46, "[22-1]": 0.0}, "highest_hop": 1, "migration_barrier_eV": {"r²SCAN": 1.54, "PBEsol": 1.52, "RPBE": 1.58}}, "lowest_route_along_[22-1]": {"hops_in_a_repeat": 9, "repeat_A": {"[1-10]": 2.23, "[22-1]": 4.73}, "highest_hop": 2, "migration_barrier_eV": {"r²SCAN": 2.29, "PBEsol": 2.33, "RPBE": 2.34}}}], "result": {"in the perfect crystal": {"carried_in_r²SCAN_by": "In in place of Mo, with one Mo vacancy", "activation_energy_eV": {"r²SCAN": 4.1, "PBEsol": 3.94, "RPBE": 3.66}}, "along [1-10]": {"carried_in_r²SCAN_by": "In as an interstitial, or on a site beside an interstitial Mo atom", "activation_energy_eV": {"r²SCAN": 3.18, "PBEsol": 3.07, "RPBE": 3.02}}, "along [22-1]": {"carried_in_r²SCAN_by": "In as an interstitial, or on a site beside an interstitial Mo atom", "activation_energy_eV": {"r²SCAN": 3.94, "PBEsol": 3.88, "RPBE": 3.78}}, "segregation_energy_eV_negative_if_bound": {"r²SCAN": -1.45, "PBEsol": -1.41, "RPBE": -1.44}, "easiest_top_over_the_lowest_state_in_the_perfect_crystal_eV": {"r²SCAN": 1.74, "PBEsol": 1.66, "RPBE": 1.58}, "easiest_direction_less_the_perfect_crystal_eV": {"r²SCAN": -0.92, "PBEsol": -0.88, "RPBE": -0.64}, "agreement": "The methods agree on the sign. In r²SCAN, PBEsol and RPBE the activation energy is lower along the boundary. They span 0.28 eV, or 30% of the largest.", "with_the_segregation_energy_counted": {"about": "That difference plus the segregation energy is the change in the activation energy of the flux of In, while it's dilute and in equilibrium with the perfect crystal. A strongly bound one soon fills its sites, and then gains less.", "easiest_direction_less_the_perfect_crystal_eV": {"r²SCAN": -2.37, "PBEsol": -2.29, "RPBE": -2.08}, "agreement": "The methods agree on the sign. In r²SCAN, PBEsol and RPBE that flux has a lower activation energy along the boundary. They span 0.29 eV, or 12% of the largest."}, "log10_rates": {"about": "The common logarithm of (kT/h) exp(−E/kT), per second, with that activation energy as E. The prefactor is assumed, and entropies and correlation are left out, so it may be off by a few powers of ten.", "at_100_C": {"easiest direction": {"r²SCAN": -30.1, "PBEsol": -28.6, "RPBE": -27.9, "spread": 2.2}, "perfect crystal": {"r²SCAN": -42.5, "PBEsol": -40.3, "RPBE": -36.5, "spread": 6.0}}, "at_400_C": {"easiest direction": {"r²SCAN": -10.7, "PBEsol": -9.8, "RPBE": -9.5, "spread": 1.2}, "perfect crystal": {"r²SCAN": -17.5, "PBEsol": -16.4, "RPBE": -14.3, "spread": 3.2}}}}, "structures": {"of": "In as an interstitial, or on a site beside an interstitial Mo atom, at the boundary, relaxed in r²SCAN", "cell_A": [[8.9117, 0.0, 0.0], [0.0, 9.4523, 0.0], [0.0, 0.0, 27.2938]], "boundary_at_z_A": 13.65, "symbols": "Mo Mo Mo Mo Mo Mo Mo Mo Mo Mo Mo Mo Mo Mo Mo Mo Mo Mo Mo Mo Mo Mo Mo Mo Mo Mo Mo Mo Mo Mo Mo Mo Mo Mo Mo Mo Mo Mo Mo Mo Mo Mo Mo Mo Mo Mo Mo Mo Mo Mo Mo Mo Mo Mo Mo Mo Mo Mo Mo Mo Mo Mo Mo Mo Mo Mo Mo Mo Mo Mo Mo Mo Mo Mo Mo Mo Mo Mo Mo Mo Mo Mo Mo Mo Mo Mo Mo Mo Mo Mo Mo Mo Mo Mo Mo Mo Mo Mo Mo Mo Mo Mo Mo Mo Mo Mo Mo Mo Mo Mo Mo Mo Mo Mo Mo Mo Mo Mo Mo Mo Mo Mo Mo Mo Mo Mo Mo Mo Mo Mo Mo Mo Mo Mo Mo Mo Mo Mo Mo Mo Mo Mo Mo Mo In", "lowest_form_A": [[1.11, 3.7, 0.08], [1.11, 1.07, 0.3], [-1.11, 3.19, 1.47], [3.34, 0.53, 25.36], [-1.11, 3.08, 26.03], [5.57, 3.7, 0.08], [5.57, 1.07, 0.3], [3.34, 3.19, 1.47], [7.8, 0.53, 25.36], [3.34, 3.08, 26.03], [3.34, 8.43, 0.08], [3.34, 5.8, 0.3], [1.11, 7.92, 1.47], [5.57, 5.26, 25.36], [1.11, 7.8, 26.03], [7.8, 8.43, 0.08], [7.8, 5.8, 0.3], [5.57, 7.92, 1.47], [10.03, 5.26, 25.36], [5.57, 7.8, 26.03], [3.34, 0.62, 2.07], [1.12, 2.65, 2.84], [1.12, 0.06, 3.53], [3.34, 2.12, 4.32], [1.12, 4.24, 5.01], [1.12, 1.61, 5.77], [-1.11, 3.72, 6.48], [3.35, 1.07, 7.27], [1.12, 3.18, 7.95], [1.11, 0.56, 8.71], [-1.12, 2.65, 9.43], [3.36, -0.0, 10.2], [1.12, 2.11, 10.91], [-1.03, 4.22, 11.51], [3.29, 1.48, 12.31], [1.12, 0.73, 13.71], [3.29, 1.48, 15.18], [-1.04, 4.16, 15.97], [1.11, 2.05, 16.57], [1.11, 4.68, 17.32], [-1.12, 2.57, 18.07], [1.11, 0.47, 18.76], [1.11, 3.09, 19.53], [3.35, 0.99, 20.22], [-1.12, 3.63, 21.02], [1.11, 1.52, 21.72], [1.11, 4.14, 22.46], [3.34, 2.02, 23.17], [-1.11, 4.68, 23.96], [1.11, 2.56, 24.67], [7.8, 0.62, 2.07], [5.57, 2.65, 2.84], [5.57, 0.05, 3.54], [7.8, 2.12, 4.32], [5.57, 4.24, 5.02], [5.57, 1.61, 5.78], [3.34, 3.72, 6.48], [7.79, 1.07, 7.27], [5.57, 3.18, 7.98], [5.57, 0.56, 8.75], [3.35, 2.65, 9.43], [7.78, -0.0, 10.2], [5.57, 2.14, 10.99], [3.26, 4.22, 11.51], [7.86, 1.48, 12.31], [5.57, 1.03, 13.73], [4.38, 3.54, 13.72], [7.85, 1.48, 15.19], [3.26, 4.16, 15.97], [5.57, 2.09, 16.48], [5.57, 4.66, 17.27], [3.34, 2.57, 18.07], [5.57, 0.47, 18.73], [5.57, 3.1, 19.5], [7.79, 0.99, 20.22], [3.34, 3.63, 21.02], [5.57, 1.52, 21.71], [5.57, 4.14, 22.46], [7.8, 2.02, 23.17], [3.34, 4.68, 23.96], [5.57, 2.56, 24.66], [5.57, 5.35, 2.07], [3.34, 7.38, 2.84], [3.34, 4.78, 3.54], [5.57, 6.84, 4.32], [3.34, 8.97, 5.02], [3.35, 6.34, 5.77], [1.12, 8.44, 6.48], [5.57, 5.8, 7.28], [3.35, 7.91, 7.98], [3.35, 5.29, 8.7], [1.12, 7.41, 9.42], [5.57, 4.74, 10.24], [3.35, 6.88, 10.93], [1.12, 8.86, 11.6], [5.57, 6.32, 12.37], [3.28, 5.85, 13.74], [3.37, 8.38, 14.03], [5.57, 6.22, 15.13], [1.11, 8.8, 15.86], [3.35, 6.79, 16.58], [3.36, 9.38, 17.26], [1.11, 7.33, 18.07], [3.34, 5.21, 18.8], [3.34, 7.83, 19.51], [5.57, 5.72, 20.22], [1.12, 8.36, 21.01], [3.35, 6.25, 21.72], [3.34, 8.87, 22.46], [5.57, 6.75, 23.17], [1.12, 9.41, 23.96], [3.34, 7.28, 24.67], [10.03, 5.35, 2.07], [7.8, 7.38, 2.84], [7.8, 4.78, 3.54], [10.03, 6.85, 4.32], [7.8, 8.97, 5.02], [7.8, 6.34, 5.77], [5.57, 8.44, 6.49], [10.03, 5.8, 7.25], [7.79, 7.91, 7.97], [7.79, 5.29, 8.69], [5.57, 7.39, 9.46], [10.03, 4.76, 10.17], [7.79, 6.88, 10.93], [5.57, 8.9, 11.71], [10.03, 6.4, 12.31], [7.86, 5.85, 13.74], [7.77, 8.38, 14.04], [10.02, 6.32, 15.18], [5.57, 8.83, 15.76], [7.79, 6.79, 16.58], [7.78, 9.38, 17.26], [5.57, 7.31, 18.03], [7.8, 5.21, 18.8], [7.79, 7.83, 19.51], [10.03, 5.72, 20.24], [5.57, 8.36, 21.0], [7.8, 6.25, 21.72], [7.8, 8.87, 22.46], [10.03, 6.75, 23.18], [5.57, 9.41, 23.95], [7.8, 7.28, 24.67], [-2.15, 3.53, 13.71], [1.12, 3.61, 13.74]], "top_of_the_easiest_route_A": [[1.11, 3.7, 0.08], [1.11, 1.07, 0.3], [-1.11, 3.19, 1.47], [3.34, 0.53, 25.36], [-1.11, 3.08, 26.03], [5.57, 3.7, 0.08], [5.57, 1.07, 0.3], [3.34, 3.19, 1.47], [7.8, 0.53, 25.36], [3.34, 3.08, 26.03], [3.34, 8.43, 0.08], [3.34, 5.8, 0.3], [1.11, 7.92, 1.47], [5.57, 5.26, 25.36], [1.11, 7.8, 26.03], [7.8, 8.43, 0.08], [7.8, 5.8, 0.3], [5.57, 7.92, 1.47], [10.03, 5.26, 25.36], [5.57, 7.8, 26.03], [3.34, 0.63, 2.07], [1.11, 2.66, 2.84], [1.11, 0.06, 3.53], [3.34, 2.13, 4.31], [1.11, 4.25, 5.01], [1.11, 1.62, 5.77], [-1.12, 3.73, 6.5], [3.34, 1.1, 7.24], [1.11, 3.2, 7.96], [1.08, 0.57, 8.72], [-1.12, 2.68, 9.46], [3.34, -0.01, 10.05], [1.13, 2.13, 10.94], [-1.05, 4.22, 11.62], [3.29, 0.95, 12.29], [1.11, 1.05, 13.74], [0.9, 3.64, 13.95], [3.29, 1.36, 15.26], [-1.03, 4.12, 15.9], [1.13, 4.65, 17.29], [-1.1, 2.55, 18.07], [1.12, 0.44, 18.76], [1.12, 3.08, 19.52], [3.35, 0.97, 20.23], [-1.11, 3.61, 21.01], [1.12, 1.5, 21.72], [1.12, 4.13, 22.46], [3.34, 2.01, 23.18], [-1.11, 4.68, 23.96], [1.12, 2.55, 24.67], [7.8, 0.63, 2.07], [5.57, 2.66, 2.84], [5.57, 0.06, 3.54], [7.79, 2.13, 4.32], [5.57, 4.25, 5.02], [5.57, 1.62, 5.78], [3.34, 3.73, 6.49], [7.79, 1.1, 7.28], [5.56, 3.2, 7.98], [5.59, 0.58, 8.74], [3.34, 2.65, 9.45], [7.79, 0.03, 10.21], [5.56, 2.15, 11.0], [3.23, 4.36, 11.37], [6.52, 3.66, 13.8], [5.63, 1.02, 13.77], [1.11, 2.03, 16.59], [7.84, 1.48, 15.17], [3.31, 4.14, 15.97], [5.58, 2.05, 16.54], [5.59, 4.64, 17.27], [3.35, 2.56, 18.08], [5.58, 0.45, 18.73], [5.58, 3.08, 19.51], [7.8, 0.97, 20.23], [3.35, 3.62, 21.02], [5.57, 1.5, 21.71], [5.57, 4.13, 22.46], [7.8, 2.01, 23.18], [3.34, 4.68, 23.96], [5.57, 2.55, 24.66], [5.57, 5.35, 2.07], [3.34, 7.38, 2.83], [3.34, 4.79, 3.54], [5.57, 6.85, 4.32], [3.34, 8.98, 5.01], [3.34, 6.35, 5.75], [1.1, 8.46, 6.48], [5.57, 5.82, 7.28], [3.34, 7.92, 7.95], [3.34, 5.33, 8.67], [1.1, 7.42, 9.44], [5.57, 4.78, 10.23], [3.34, 6.96, 10.97], [1.03, 8.89, 11.66], [5.58, 6.37, 12.37], [3.31, 5.79, 13.75], [3.34, 8.31, 14.17], [5.58, 6.24, 15.15], [1.1, 8.8, 15.8], [3.36, 6.77, 16.58], [3.35, 9.34, 17.3], [1.12, 7.29, 18.06], [3.35, 5.19, 18.8], [3.35, 7.81, 19.52], [5.58, 5.7, 20.22], [1.12, 8.34, 21.01], [3.35, 6.24, 21.72], [3.34, 8.86, 22.46], [5.57, 6.74, 23.17], [1.12, 9.4, 23.96], [3.34, 7.28, 24.67], [10.02, 5.35, 2.07], [7.8, 7.38, 2.84], [7.8, 4.78, 3.54], [10.02, 6.86, 4.32], [7.79, 8.98, 5.02], [7.79, 6.35, 5.77], [5.57, 8.46, 6.49], [10.01, 5.82, 7.26], [7.78, 7.93, 7.98], [7.78, 5.3, 8.72], [5.57, 7.42, 9.45], [9.99, 4.8, 10.18], [7.79, 6.88, 10.96], [5.64, 8.9, 11.71], [10.04, 6.39, 12.36], [7.84, 5.84, 13.74], [7.84, 11.04, 12.34], [10.05, 6.28, 15.15], [5.59, 8.8, 15.77], [7.8, 6.77, 16.56], [7.8, 9.36, 17.27], [5.58, 7.29, 18.05], [7.8, 5.19, 18.79], [7.8, 7.81, 19.51], [10.03, 5.7, 20.23], [5.58, 8.34, 21.01], [7.8, 6.24, 21.72], [7.8, 8.86, 22.46], [10.03, 6.74, 23.17], [5.57, 9.4, 23.96], [7.8, 7.28, 24.67], [-1.1, -1.04, 13.98], [3.91, 3.2, 13.53]]}, "notes_on_the_results": {"doubts": ["For In as an interstitial, or on a site beside an interstitial Mo atom, at the boundary: its highest hop along [1-10] moves 4 atoms at once, by 7.0 Å in all, in a cell only 8.9 Å wide, so its barrier may depend on that width."]}, "run_times": ["search for forms and paths on the learned potential PET-MAD, 44 runs (127 to 145 atoms): 2 to 2,597 s each on 8 vCPUs (AMD EPYC, AMD EPYC 9755, Intel Xeon).", "search for forms and paths on the learned potential PET-MAD, 5 runs (143 to 145 atoms): 45 to 5,876 s each on 16 vCPUs (AMD EPYC, AMD EPYC 9755).", "force constants on the learned potential PET-MAD, from which DFT's optimiser starts, 31 runs (143 to 145 atoms): 29 to 227 s each on 8 vCPUs (AMD EPYC, AMD EPYC 9755, Intel Xeon).", "r²SCAN relaxations of forms, paths and saddles in the DFT code, 47 runs (143 to 145 atoms): 14 to 249 s each on one H100.", "r²SCAN single point, with a search for lower electronic states, in the DFT code, 26 runs (127 to 145 atoms): 32 to 61 s each on one H100.", "PBEsol stresses of the perfect crystal, for its lattice, in the DFT code (1 atoms): 5 s on 16 vCPUs (AMD EPYC).", "PBEsol single point, with a search for lower electronic states, in the DFT code, 13 runs (127 to 145 atoms): 20 to 32 s each on one H100.", "RPBE stresses of the perfect crystal, for its lattice, in the DFT code (1 atoms): 4 s on 16 vCPUs (AMD EPYC).", "RPBE single point, with a search for lower electronic states, in the DFT code, 13 runs (127 to 145 atoms): 16 to 27 s each on one H100.", "r²SCAN single point, with a search for lower electronic states, in the DFT code (144 atoms): 53 s on one H200.", "PBEsol single point, with a search for lower electronic states, in the DFT code (144 atoms): 33 s on one H200.", "RPBE single point, with a search for lower electronic states, in the DFT code (144 atoms): 27 s on one H200.", "r²SCAN relaxations of forms, paths and saddles in the DFT code, 5 runs (127 to 128 atoms): 353 to 1,142 s each on 8 vCPUs (AMD EPYC 9755).", "r²SCAN single point, with a search for lower electronic states, in the DFT code (128 atoms): 265 s on 16 vCPUs (AMD EPYC).", "PBEsol single point, with a search for lower electronic states, in the DFT code (128 atoms): 143 s on 16 vCPUs (AMD EPYC).", "RPBE single point, with a search for lower electronic states, in the DFT code (128 atoms): 108 s on 16 vCPUs (AMD EPYC)."]}